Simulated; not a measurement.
{"series": "Wet etching by HCl, with 3 further water molecules: Ga(OH)₂(H₂O) bound to a metal through O", "what_changes": "the group that leaves", "about": "These values are gathered from the members' own records, and the series may have further members that aren't given here. A pair of members is compared in the methods that have both. The methods disagree on it if two put it in opposite orders, each by more than any stated margin, and it's otherwise too close to tell if one is within that margin. Signs are counted likewise. A percentage is null where the mean size is within the margin. Agreement between methods doesn't show that they're right.", "quantities": [{"quantity": "the free-energy barrier at 25 °C, in kJ/mol, as the largest rise from the separate reactants, their complex or an intermediate", "methods_and_checks": ["Each cluster is a free molecule, whose name gives the bond that breaks after a dash, or as atoms 1 and 2 of its SMILES, and one step's rate isn't a film's etch rate. The functionals' values are def2-TZVPD single points by PySCF 2.15.1, in SMD water unless another continuum is named, on B3LYP-D4's structures, which a learned potential proposed, and with B3LYP-D4's vibrations. Any CCSD(T) is Psi4 1.11's DLPNO, with MP2's correction to the basis limit and ωB97M-V's solvation. The separate reactants are the cluster alone, and the etchant with its waters, each at 1 mol/L but for water, which is pure. Every method's barrier is along the path whose top is the lowest found by ωB97M-V, though it may start from a minimum beside that path, and every method's highest free energy is on that same path, which needn't be the lowest by the other methods. These calculations missed their check against measurements. ωB97M-V's barriers are 13 kJ/mol (17%) off on average for molecules in water, and order 49 of 53 clearly different pairs rightly, but its differences are about as far off as the measured ones are large. Against films' etch rates it's 27 kJ/mol (30%) off for Si, Ge and their compounds, and 44 (54%) too low for metals' oxides. It orders only 24 of 35 clear pairs of films rightly, and wrongly makes nitride faster than silica in dilute HF, and Ge slower than Si in H₂O₂.", "A metal starts with at most four neighbours here, fewer than it has in many solids, and so may react far more easily than its film. Its levels include its uptake of water, which is taken to be fast, so they aren't like for like with a nonmetal's. It can take up only the case's own few waters, which it shares with any second metal, so it may still have too few.", "The etchant's parts start together, and the cost of bringing them together from a dilute bath is left out."], "members": [{"member": "Ga(OH)₂(H₂O)–OIn(OH)₂(H₂O)", "note": "Binding first. Its zero leaves out the coming together of Cl⁻ and H₃O⁺ from a dilute bath, whose free energy is +22 kJ/mol by ωB97M-V at 1 mol/L, from three waters round each. The cluster's form has OH(Ga) and OH(Ga)(In) in place of the named form's O(Ga)(In) and OH₂(Ga), since none was found that is clearly lower by ωB97M-V. Its record lists a doubt.", "ωB97M-V": 30.1, "PBE0-D3(BJ)": 32.6, "r²SCAN-D4": 29.6, "LC-ωPBE-D3(BJ)": 31.1, "ωB97M-V in C-PCM": 29.5}, {"member": "Ga(OH)₂(H₂O)–OGa(OH)₂(H₂O)", "note": "Binding first. Its zero leaves out the coming together of Cl⁻ and H₃O⁺ from a dilute bath, whose free energy is +22 kJ/mol by ωB97M-V at 1 mol/L, from three waters round each. The cluster's form has OH(Ga) and OH(Ga)(Ga) in place of the named form's O(Ga)(Ga) and OH₂(Ga), since none was found that is clearly lower by ωB97M-V.", "ωB97M-V": 27.2, "PBE0-D3(BJ)": 31.7, "r²SCAN-D4": 26.5, "LC-ωPBE-D3(BJ)": 30.2, "ωB97M-V in C-PCM": 25.8}, {"member": "Ga(OH)₂(H₂O)–OZn(OH)(H₂O)₂", "note": "Binding first. Its zero leaves out the coming together of Cl⁻ and H₃O⁺ from a dilute bath, whose free energy is +22 kJ/mol by ωB97M-V at 1 mol/L, from three waters round each. The cluster's form has OH(Ga) and OH(Ga)(Zn) in place of the named form's O(Ga)(Zn) and OH₂(Ga), since none was found that is clearly lower by ωB97M-V.", "ωB97M-V": 51.7, "PBE0-D3(BJ)": 45.9, "r²SCAN-D4": 47.6, "LC-ωPBE-D3(BJ)": 47.6, "ωB97M-V in C-PCM": 56.0}, {"member": "Ga(OH)₂(H₂O)–OSn(OH)₃", "note": "Binding first. Its zero leaves out the coming together of Cl⁻ and H₃O⁺ from a dilute bath, whose free energy is +22 kJ/mol by ωB97M-V at 1 mol/L, from three waters round each. Its record lists a doubt.", "ωB97M-V": 22.5, "PBE0-D3(BJ)": 23.0, "r²SCAN-D4": 19.9, "LC-ωPBE-D3(BJ)": 20.1, "ωB97M-V in C-PCM": 20.0}], "agreement": {"margin": 4.0, "all methods": {"on_each_member's_sign": {"agree": 4, "disagree": 0}, "on_each_pair's_order": {"agree": 5, "disagree": 0, "too_close_to_tell": 1}}, "PBE0-D3(BJ) against ωB97M-V": {"on_each_member's_sign": {"agree": 4, "disagree": 0}, "on_each_pair's_order": {"agree": 5, "disagree": 0, "too_close_to_tell": 1}, "mean_difference": 0.425, "mean_absolute_difference_as_percent_of_the_mean_size": 10.1, "mean_absolute_difference_in_changes_between_members_as_percent_of_their_mean_size": 36.4}, "r²SCAN-D4 against ωB97M-V": {"on_each_member's_sign": {"agree": 4, "disagree": 0}, "on_each_pair's_order": {"agree": 5, "disagree": 0, "too_close_to_tell": 1}, "mean_difference": -1.98, "mean_absolute_difference_as_percent_of_the_mean_size": 6.0, "mean_absolute_difference_in_changes_between_members_as_percent_of_their_mean_size": 14.0}, "LC-ωPBE-D3(BJ) against ωB97M-V": {"on_each_member's_sign": {"agree": 4, "disagree": 0}, "on_each_pair's_order": {"agree": 5, "disagree": 0, "too_close_to_tell": 1}, "mean_difference": -0.625, "mean_absolute_difference_as_percent_of_the_mean_size": 8.0, "mean_absolute_difference_in_changes_between_members_as_percent_of_their_mean_size": 27.3}, "ωB97M-V in C-PCM against ωB97M-V": {"on_each_member's_sign": {"agree": 4, "disagree": 0}, "on_each_pair's_order": {"agree": 5, "disagree": 0, "too_close_to_tell": 1}, "mean_difference": -0.05, "mean_absolute_difference_as_percent_of_the_mean_size": 6.7, "mean_absolute_difference_in_changes_between_members_as_percent_of_their_mean_size": 23.4}}}, {"quantity": "the path's highest free energy above the separate reactants at 25 °C, in kJ/mol", "methods_and_checks": ["Each cluster is a free molecule, whose name gives the bond that breaks after a dash, or as atoms 1 and 2 of its SMILES, and one step's rate isn't a film's etch rate. The functionals' values are def2-TZVPD single points by PySCF 2.15.1, in SMD water unless another continuum is named, on B3LYP-D4's structures, which a learned potential proposed, and with B3LYP-D4's vibrations. Any CCSD(T) is Psi4 1.11's DLPNO, with MP2's correction to the basis limit and ωB97M-V's solvation. The separate reactants are the cluster alone, and the etchant with its waters, each at 1 mol/L but for water, which is pure. Every method's barrier is along the path whose top is the lowest found by ωB97M-V, though it may start from a minimum beside that path, and every method's highest free energy is on that same path, which needn't be the lowest by the other methods. These calculations missed their check against measurements. ωB97M-V's barriers are 13 kJ/mol (17%) off on average for molecules in water, and order 49 of 53 clearly different pairs rightly, but its differences are about as far off as the measured ones are large. Against films' etch rates it's 27 kJ/mol (30%) off for Si, Ge and their compounds, and 44 (54%) too low for metals' oxides. It orders only 24 of 35 clear pairs of films rightly, and wrongly makes nitride faster than silica in dilute HF, and Ge slower than Si in H₂O₂.", "A metal starts with at most four neighbours here, fewer than it has in many solids, and so may react far more easily than its film. Its levels include its uptake of water, which is taken to be fast, so they aren't like for like with a nonmetal's. It can take up only the case's own few waters, which it shares with any second metal, so it may still have too few.", "The etchant's parts start together, and the cost of bringing them together from a dilute bath is left out."], "members": [{"member": "Ga(OH)₂(H₂O)–OIn(OH)₂(H₂O)", "ωB97M-V": -65.1, "PBE0-D3(BJ)": -48.7, "r²SCAN-D4": -63.8, "LC-ωPBE-D3(BJ)": -56.5, "ωB97M-V in C-PCM": -86.4}, {"member": "Ga(OH)₂(H₂O)–OGa(OH)₂(H₂O)", "ωB97M-V": -18.9, "PBE0-D3(BJ)": -17.7, "r²SCAN-D4": -19.6, "LC-ωPBE-D3(BJ)": -13.9, "ωB97M-V in C-PCM": -36.1}, {"member": "Ga(OH)₂(H₂O)–OZn(OH)(H₂O)₂", "ωB97M-V": -24.3, "PBE0-D3(BJ)": -14.9, "r²SCAN-D4": -21.9, "LC-ωPBE-D3(BJ)": -15.4, "ωB97M-V in C-PCM": -37.1}, {"member": "Ga(OH)₂(H₂O)–OSn(OH)₃", "ωB97M-V": -81.1, "PBE0-D3(BJ)": -69.8, "r²SCAN-D4": -86.7, "LC-ωPBE-D3(BJ)": -76.7, "ωB97M-V in C-PCM": -92.8}], "agreement": {"margin": 4.0, "all methods": {"on_each_member's_sign": {"agree": 4, "disagree": 0}, "on_each_pair's_order": {"agree": 5, "disagree": 0, "too_close_to_tell": 1}}, "PBE0-D3(BJ) against ωB97M-V": {"on_each_member's_sign": {"agree": 4, "disagree": 0}, "on_each_pair's_order": {"agree": 5, "disagree": 0, "too_close_to_tell": 1}, "mean_difference": 9.57, "mean_absolute_difference_as_percent_of_the_mean_size": 20.2, "mean_absolute_difference_in_changes_between_members_as_percent_of_their_mean_size": 20.9}, "r²SCAN-D4 against ωB97M-V": {"on_each_member's_sign": {"agree": 4, "disagree": 0}, "on_each_pair's_order": {"agree": 5, "disagree": 0, "too_close_to_tell": 1}, "mean_difference": -0.65, "mean_absolute_difference_as_percent_of_the_mean_size": 5.3, "mean_absolute_difference_in_changes_between_members_as_percent_of_their_mean_size": 11.4}, "LC-ωPBE-D3(BJ) against ωB97M-V": {"on_each_member's_sign": {"agree": 4, "disagree": 0}, "on_each_pair's_order": {"agree": 5, "disagree": 0, "too_close_to_tell": 1}, "mean_difference": 6.72, "mean_absolute_difference_as_percent_of_the_mean_size": 14.2, "mean_absolute_difference_in_changes_between_members_as_percent_of_their_mean_size": 7.5}, "ωB97M-V in C-PCM against ωB97M-V": {"on_each_member's_sign": {"agree": 4, "disagree": 0}, "on_each_pair's_order": {"agree": 5, "disagree": 0, "too_close_to_tell": 1}, "mean_difference": -15.8, "mean_absolute_difference_as_percent_of_the_mean_size": 33.3, "mean_absolute_difference_in_changes_between_members_as_percent_of_their_mean_size": 14.6}}}, {"quantity": "the free energy of the whole reaction with the neutral reagent, between separate molecules with no explicit water at 25 °C, in kJ/mol", "methods_and_checks": ["Each cluster is a free molecule, whose name gives the bond that breaks after a dash, or as atoms 1 and 2 of its SMILES, and one step's rate isn't a film's etch rate. The functionals' values are def2-TZVPD single points by PySCF 2.15.1, in SMD water unless another continuum is named, on B3LYP-D4's structures, which a learned potential proposed, and with B3LYP-D4's vibrations. Any CCSD(T) is Psi4 1.11's DLPNO, with MP2's correction to the basis limit and ωB97M-V's solvation. The separate reactants are the cluster alone, and the etchant with its waters, each at 1 mol/L but for water, which is pure.", "Against eight measured equilibria, ωB97M-V's net reactions are 28 kJ/mol (109%) too favourable for the four in which HF replaces a borate's OH, and 6 (47%) off on average for the rest."], "members": [{"member": "Ga(OH)₂(H₂O)–OIn(OH)₂(H₂O)", "note": "The form of [OH][Ga]([OH])(<-[OH2])[O][In]([OH])([OH])<-[OH2] that is used has OH(Ga) and OH(Ga)(In) in place of the named form's O(Ga)(In) and OH₂(Ga), since none was found that is clearly lower by ωB97M-V.", "ωB97M-V": -31.3, "PBE0-D3(BJ)": -31.3, "r²SCAN-D4": -25.4, "LC-ωPBE-D3(BJ)": -29.2, "CCSD(T)": -32.7, "ωB97M-V in C-PCM": -20.1}, {"member": "Ga(OH)₂(H₂O)–OGa(OH)₂(H₂O)", "note": "The form of [OH][Ga]([OH])(<-[OH2])[O][Ga]([OH])([OH])<-[OH2] that is used has OH(Ga) and OH(Ga)(Ga) in place of the named form's O(Ga)(Ga) and OH₂(Ga), since none was found that is clearly lower by ωB97M-V.", "ωB97M-V": -27.5, "PBE0-D3(BJ)": -25.4, "r²SCAN-D4": -20.9, "LC-ωPBE-D3(BJ)": -22.4, "CCSD(T)": -29.4, "ωB97M-V in C-PCM": -16.0}, {"member": "Ga(OH)₂(H₂O)–OZn(OH)(H₂O)₂", "note": "The form of [OH][Zn](<-[OH2])(<-[OH2])[O][Ga]([OH])([OH])<-[OH2] that is used has OH(Ga) and OH(Ga)(Zn) in place of the named form's O(Ga)(Zn) and OH₂(Ga), since none was found that is clearly lower by ωB97M-V.", "ωB97M-V": -0.3, "PBE0-D3(BJ)": 2.3, "r²SCAN-D4": 6.6, "LC-ωPBE-D3(BJ)": 3.9, "CCSD(T)": -3.3, "ωB97M-V in C-PCM": 23.5}, {"member": "Ga(OH)₂(H₂O)–OSn(OH)₃", "ωB97M-V": -66.6, "PBE0-D3(BJ)": -67.7, "r²SCAN-D4": -63.1, "LC-ωPBE-D3(BJ)": -64.0, "CCSD(T)": -63.8, "ωB97M-V in C-PCM": -58.8}], "agreement": {"margin": 4.0, "all methods": {"on_each_member's_sign": {"agree": 3, "disagree": 0, "too_close_to_tell": 1}, "on_each_pair's_order": {"agree": 5, "disagree": 0, "too_close_to_tell": 1}}, "PBE0-D3(BJ) against ωB97M-V": {"on_each_member's_sign": {"agree": 3, "disagree": 0, "too_close_to_tell": 1}, "on_each_pair's_order": {"agree": 5, "disagree": 0, "too_close_to_tell": 1}, "mean_difference": 0.9, "mean_absolute_difference_as_percent_of_the_mean_size": 4.6, "mean_absolute_difference_in_changes_between_members_as_percent_of_their_mean_size": 6.5}, "r²SCAN-D4 against ωB97M-V": {"on_each_member's_sign": {"agree": 3, "disagree": 0, "too_close_to_tell": 1}, "on_each_pair's_order": {"agree": 5, "disagree": 0, "too_close_to_tell": 1}, "mean_difference": 5.72, "mean_absolute_difference_as_percent_of_the_mean_size": 18.2, "mean_absolute_difference_in_changes_between_members_as_percent_of_their_mean_size": 5.4}, "LC-ωPBE-D3(BJ) against ωB97M-V": {"on_each_member's_sign": {"agree": 3, "disagree": 0, "too_close_to_tell": 1}, "on_each_pair's_order": {"agree": 5, "disagree": 0, "too_close_to_tell": 1}, "mean_difference": 3.5, "mean_absolute_difference_as_percent_of_the_mean_size": 11.1, "mean_absolute_difference_in_changes_between_members_as_percent_of_their_mean_size": 5.2}, "CCSD(T) against ωB97M-V": {"on_each_member's_sign": {"agree": 3, "disagree": 0, "too_close_to_tell": 1}, "on_each_pair's_order": {"agree": 5, "disagree": 0, "too_close_to_tell": 1}, "mean_difference": -0.875, "mean_absolute_difference_as_percent_of_the_mean_size": 7.2, "mean_absolute_difference_in_changes_between_members_as_percent_of_their_mean_size": 8.8}, "ωB97M-V in C-PCM against ωB97M-V": {"on_each_member's_sign": {"agree": 3, "disagree": 0, "too_close_to_tell": 1}, "on_each_pair's_order": {"agree": 5, "disagree": 0, "too_close_to_tell": 1}, "mean_difference": 13.6, "mean_absolute_difference_as_percent_of_the_mean_size": 43.2, "mean_absolute_difference_in_changes_between_members_as_percent_of_their_mean_size": 23.8}}}]}